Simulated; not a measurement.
{"formula": "Y2UO6", "space_group": "Immm", "property": "band gap", "method": {"name": "HSE06, without phonons or spin–orbit coupling, but for the values that name the coupling", "program": "dft", "known_error": "In our three tests on gaps that end in an empty f level, HSE06 without spin–orbit coupling lay 0 to 1.1 eV above the measured optical gap."}, "notes": ["HSE06's band edges were sought on its k-mesh, at points where the ground state's bands lie at or near their edges, and where its own levels pointed to a narrower gap. So a place that symmetry doesn't fix is usually taken from those bands, and is only rough.", "The change that spin–orbit coupling makes to the gap is from HSE06 made self-consistent with it.", "Coordinates of k are in the reciprocal axes of the conventional cell."], "structure": {"cell": {"a": 3.818, "b": 5.324, "c": 11.053}, "sites": [["Y", "4i", 0, 0, 0.3335], ["U", "2a", 0, 0, 0], ["O", "4h", 0, 0.2672, 0.5], ["O", "8l", 0, 0.241, 0.1563]], "relaxed_in": "r²SCAN", "starting_structure": "a calculated one from the Alexandria database"}, "values": {"band_gap_eV": 3.09, "gap_type": "indirect", "valence_top_at": "near k = (0.38, 0, 0)", "conduction_bottom_at": "zone-boundary point k = (0.5, 0, 0.5)", "least_direct_gap_eV": 3.19, "least_direct_gap_at": "near k = (0.44, 0, 0.18)", "band_gap_with_spin_orbit_eV": 2.99, "least_direct_gap_with_spin_orbit_eV": 3.09}, "ground_state": {"method": "r²SCAN", "program": "dft", "energy_above_hull_meV_per_atom": 0, "band_gap_eV": 1.89, "band_gap_with_spin_orbit_eV": 1.82, "magnetic_order": "none"}, "run_times": {"this_property": ["HSE06 single point with band energies, 2 runs (9 atoms): 40 s (72 k-points, bands at 6 k-points) and 3.4 min (48 k-points, bands at 3 k-points) on 16 vCPUs (AMD EPYC).", "HSE06+SOC single point with band energies (9 atoms, 48 k-points, bands at 3 k-points): 19 min on 16 vCPUs (AMD EPYC).", "Together these used 6.2 vCPU-hours."]}}